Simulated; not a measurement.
{"formula": "Cu2Ga2Se3S", "space_group": "C2", "property": "point defect", "of": {"defect": "F on Se's site", "site": ["Se", "2a", 0, 0.7396, 0]}, "method": {"name": "r²SCAN supercell at one k-point, searched from several starting structures in PBEsol, corrected for its size, and set against HSE06's band edges", "program": "VASP 6.6.1, with our DFT code for the band edges and the permittivity, and pydefect 0.10.1 for the correction", "known_error": "Twenty donors' levels were 0.15 eV from measured ones on average, but the seven deeper than 0.1 eV were 0.4 off and the worst 1.4; formation energies were 0.5 eV off for Schottky and Frenkel pairs, nearly all in halides, and a like calculation of neutral oxygen vacancies was 0.8 eV off."}, "notes": ["Charges from +1 to −1 were calculated, in a supercell of 48 atoms whose images lie 10.3 Å apart. There, at one mean-value k-point, away from Γ, VASP relaxed nine defect structures with PBEsol, and then, with r²SCAN, the best at each charge that the defect held. A relaxation stops, often at its first step in the second functional, once it is predicted to gain under 4 meV more in the first or 8 meV in the second, and that gain is counted. One that runs out of steps may have up to 50 meV left. The size correction (after Kumagai and Oba) uses a static permittivity of 11.0 to 11.8 by axis. Of two sites it is on the one that is lowest at a charge of +1, by 0.05 eV in PBEsol. Its other charges were started only there, and on another site its levels may differ.", "F₂ is taken as no richer than at 1000 K and 1 bar, and all else is at 0 K.", "Only the nearest neighbours are listed, so longer bonds may be left out.", "The remaining notes are on the crystal's structure and ground state.", "r²SCAN puts Cu's and Ag's filled d levels too high, so such a compound's gap is typically 0.6 to 1.1 eV too narrow, and can close."], "values": {"host_band_gap_eV": 1.54, "stable_charges": [1, -1], "transition_levels": [{"charges": "+1/-1", "above_valence_band_eV": 1.1, "below_conduction_band_eV": 0.44}], "formation_energy_with_fermi_level_at_valence_band_top_eV": {"+1": 0.79, "-1": 2.99}, "formation_energy_with_fermi_level_in_mid_gap_eV": 1.55, "growth_for_these_energies": {"favours_the_defect": "most", "chemical_potentials_from_elements_at_0_K_eV": {"F": -3.71, "Se": -0.91}, "in_equilibrium_with": ["elemental Cu", "solid CuGaS₂ from the Materials Project", "solid GaF₃ from the Materials Project", "solid GaSe from the Materials Project"]}}, "structure": {"cell": {"a": 12.236, "b": 5.542, "c": 5.526, "beta": 116.53}, "sites": [["Cu", "4c", 0.1177, 0, 0.8518], ["Ga", "4c", 0.1232, 0.4804, 0.3787], ["Se", "2a", 0, 0.7396, 0], ["Se", "4c", 0.2502, 0.735, 0.7568], ["S", "2b", 0, 0.2409, 0.5]], "relaxed_in": "r²SCAN", "starting_structure": "a calculated one from the Open Quantum Materials Database"}, "ground_state": {"method": "r²SCAN", "program": "our DFT code", "energy_above_hull_meV_per_atom": 4, "magnetic_order": "none"}, "notes_on_the_results": {"notes": ["Aligned by the mean electrostatic potential, HSE06's valence-band top lies 0.61 eV below r²SCAN's, and its conduction-band bottom 0.20 eV above r²SCAN's, whose gap is 0.73 eV with the supercell's settings. Unless it is said below, a deep level stays put while those edges move, so its depth changes by that edge's shift.", "The level (+1/−1) takes more than one electron at once (negative U), and there the charge 0 lies 0.42 eV higher by a hydrogen-like estimate.", "At a charge of +1, it has 2 Ga at 2.00 Å, where Se had 2 Cu at 2.43 Å and 2 Ga at 2.43 Å (of which 2 Cu are now 3.59 Å away), and lies 0.9 Å off the site. At a charge of −1, it has 1 Ga at 1.86 Å and 1 Cu at 2.36 Å, where Se had 2 Cu at 2.43 Å and 2 Ga at 2.43 Å (of which 1 Cu is now 3.14 Å away and 1 Ga is now 2.64 Å away), and lies 1.1 Å off the site, and one Ga atom has moved 1.0 Å towards the defect's site.", "These energies put the crystal 4 meV per atom above its competing phases of other formulas, which is within the functional's error, so it is taken as level with them, which narrows the chemical potentials' range or fixes them."]}, "run_times": {"this_property": ["Our DFT code, r²SCAN single point (8 atoms, 60 k-points): 14 s on 4 vCPUs (AMD EPYC).", "Our DFT code, HSE06 single point (8 atoms, 5×5×5 k-mesh): 1.7 min on 16 vCPUs (AMD EPYC).", "Our DFT code, r²SCAN single point with band energies (8 atoms, 135 k-points, bands at 4 k-points): 16 s on 4 vCPUs (AMD EPYC).", "Our DFT code, r²SCAN DFPT Γ-point phonons, permittivity and Born charges with their ground state (8 atoms, 245 k-points, further k-points of its own for the field's response): 2.4 min on 16 vCPUs (AMD EPYC).", "pydefect, finite-size charge corrections, 9 runs: 1 to 3 s each on 4 vCPUs (AMD EPYC), summing to 23 s.", "Its runs, timed or not, include those on the perfect crystal, and any on an element, but not those behind its hull of competing phases."]}}